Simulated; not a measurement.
{"step": "HBr* + O* → OH* + Br*", "face": "hexagonal MoSi₂(10-11)", "about": "Part of a network of reactions for the thermal atomic layer deposition of MoSi2 on itself. The slab was cut from the crystal at rev-vdW-DF2's lattice (a = 4.612, c = 6.600 Å), and is 6.8 Å thick, with its lowest 45% of atoms held and Si outermost. In rev-vdW-DF2 it had the lowest surface energy, by only 0.7%, of 24 endings of 6 low-index faces that aren't polar, each in its smallest cell, at chemical potentials midway between those of the film's equilibria with its two neighbouring solids. In rev-vdW-DF2's tests of this slab with Cl, CO and an adatom, a finer k-mesh than the energies' moved an energy of adsorption by up to 0.02 eV (1.5%), a wider cell (where the site was the same) by 0.02 eV (1.3%), and more held layers by 0.03 eV (2.0%), where the percentages are of those energies' mean size. The solid MoSi2 of a cycle's reactions is the usual form, against which this one's static energy is +0.028 eV an atom in rev-vdW-DF2. The film is taken to be this form of the crystal, though it may grow in another, or be amorphous.", "method": "Plane-wave PAW DFT in our DFT code. rev-vdW-DF2 made the structures and vibrations, from starts that learned potentials proposed, and r²SCAN+rVV10, optB88-vdW and RPBE are single points on those structures. optB88-vdW is close kin to rev-vdW-DF2, so their agreement shows little, and RPBE has no dispersion, so it binds large fragments too weakly. A star marks what is adsorbed. Each fragment is alone in its cell on a clean face, where a film that grows is crowded and rough. Energies are electronic, with no zero-point energy unless they say so. The slab is Mo18Si42, with its lowest 27 atoms held, in a cell of 1.07 nm² by 22.5 Å, with a dipole correction. Its k-mesh is 2×2 shifted for structures and 3×3 for energies, which are extrapolated from a Gaussian smearing of 0.2 eV. Each energy had a search for lower electronic states. rev-vdW-DF2's also tested for a magnet, and the other methods have spin only where it found one. Wavenumbers are with the slab held still, so by the reduced mass the stretch of a bond to one of its atoms is too low, by up to about half where that atom is much the lighter. Reactants and products are each at their lowest found, and apart, from runs that aren't among those timed here. Atoms count as bonded within 1.22 times the sum of their covalent radii plus 0.1 Å, and hollows of different stacking aren't told apart.", "search": "The learned potential PET-MAD began 18 scans and 40 guesses with the bonds half made, and refined the lowest, which it also tried at 24 other places. Another learned potential climbed from 32 copies of the lowest tops. DFT tried 3 of the lowest paths, and a lower one may exist. Moves between sites and conformers are taken to be faster than the step. One calculator jumped between all these structures, which is the likely cause of any warning on its trajectory's energy.", "known_errors": ["Against 15 barriers of small molecules on Ru, Rh, Ir and NiAl, derived from measurements (three are those of functionals that match molecular beams, one of them RPBE), the mean absolute error was 0.41 eV (46% of the mean size) in rev-vdW-DF2, 0.50 (55%) in r²SCAN+rVV10, 0.35 (39%) in optB88-vdW and 0.16 (18%) in RPBE. On average rev-vdW-DF2 put the 7 from the gas 0.56 eV (77%) too low, the 5 splittings on the surface 0.29 eV (31%) too low and the 3 recombinations 0.28 eV (22%) too high. In rev-vdW-DF2, 29 differences between them of over 0.2 eV (0.87 on average) were 58% off, and 86% had the right sign. So rev-vdW-DF2 missed our pass mark (0.2 eV and 25%, with differences under 50% off and 85% right in sign). RPBE met it. Trends between faces are barely tested. No measured case had a halogen, a precursor or a large ligand, or was on Mo or a silicide.", "A random 162 steps were searched again on PET-MAD alone, about three times as hard and from another seed. In rev-vdW-DF2 its top was over 0.1 eV lower (about 14% of a typical barrier) in 24, and that much higher in 11. Only 10 of the lower ones were converged saddles that lead to the products, and those were at most 0.5 eV lower.", "As a test of the program alone, VASP made r²SCAN+rVV10 single points on the same structures for 1099 steps of smaller fragments without spin. Its barriers differed from our DFT code's by a mean 0.004 eV (0.6% of their mean size), and by at most 0.03."], "outcome": "The top is a saddle that was converged on DFT's forces, with a negative curvature along its mode. DFT relaxations from its two sides gave the structures before and after it. Those could stop at 0.05 eV/Å, so either may be a shelf and no true minimum.", "top_above_the_reactants_eV": {"rev-vdW-DF2": 0.16, "r²SCAN+rVV10": 0.19, "optB88-vdW": 0.19, "RPBE": 0.23, "range": "0.07 eV, 36% of their mean size (0.03 eV without RPBE)"}, "reaction_energy_eV": {"rev-vdW-DF2": -1.3, "r²SCAN+rVV10": -1.55, "optB88-vdW": -1.28, "RPBE": -0.98, "range": "0.57 eV, 45% of their mean size (0.27 eV without RPBE)", "signs": "agree"}, "rates": {"about": "By transition-state theory, at kT/h over the highest in free energy of the top and the two sides, with no tunnelling, diffusion or count of equivalent paths. Where two fragments meet, a constant is per site, and is to be multiplied by both coverages. The adsorbate's atoms vibrate harmonically on a rigid slab, with imaginary modes and those under 50 cm⁻¹ raised to that, which understates the entropy of what is loosely bound.", "°C": [200, 300, 400], "forward": {"rev-vdW-DF2_zero_point_change_to_the_top_eV": -0.04, "rev-vdW-DF2_prefactor_over_the_top_at_300_°C_per_s": "1.4e+12", "log10_rate_constant_per_s": {"rev-vdW-DF2": [10.9, 11.1, 11.2], "r²SCAN+rVV10": [10.5, 10.8, 11.0], "optB88-vdW": [10.5, 10.8, 11.0], "RPBE": [10.1, 10.4, 10.7], "range": [0.8, 0.7, 0.5], "range_without_RPBE": [0.4, 0.3, 0.2]}}, "backward": {"rev-vdW-DF2_zero_point_change_to_the_top_eV": -0.16, "rev-vdW-DF2_prefactor_over_the_top_at_300_°C_per_s": "1.9e+13", "log10_rate_constant_per_s": {"rev-vdW-DF2": [-0.5, 1.9, 3.6], "r²SCAN+rVV10": [-3.5, -0.5, 1.5], "optB88-vdW": [-0.6, 1.8, 3.6], "RPBE": [2.1, 4.1, 5.5], "range": [5.6, 4.6, 4.0], "range_without_RPBE": [3.0, 2.4, 2.1]}}}, "in_rev-vdW-DF2": {"apart": {"HBr*": "no bond to the slab", "O*": "O to 2 Si", "Br*": "Br to 1 Mo and 1 Si", "OH*": "O to 1 Mo and 1 Si"}, "along_the_path": {"before": {"eV_against_the_top_on_the_structures_mesh": -0.17, "parting_Br1–H2_Å": 1.46, "forming_H2–O3_Å": 1.86, "bonded": "O to 2 Si"}, "top": {"eV_against_the_top_on_the_structures_mesh": 0.0, "parting_Br1–H2_Å": 1.69, "forming_H2–O3_Å": 1.25, "bonded": "O to 2 Si"}, "after": {"eV_against_the_top_on_the_structures_mesh": -0.9, "parting_Br1–H2_Å": 2.63, "forming_H2–O3_Å": 0.98, "bonded": "Br to 1 Si; O to 1 Si"}}, "at_the_top": {"bonds_to_the_slab_Å": {"O3–Si(s)": [1.73, 1.84]}, "own_bonds_Å": {"Br1–H2": 1.69, "H2–O3": 1.25}, "bader_charge_e": -1.57, "bader_charges_e": {"Br1": -0.49, "H2": 0.44, "O3": -1.53}, "work_function_eV": {"clean": 5.07, "with_it": 5.67}, "largest_move_of_a_slab_atom_Å": 0.18, "wavenumbers_cm-1": "690i 10 49 111 263 478 618 830 1187", "structure_Å": "Br1 0.00 0.00 2.68; H2 0.34 -1.52 2.01; O3 0.25 -2.38 1.11; Si(s) -0.43 -1.38 -0.13; Si(s) 1.43 -3.26 0.01"}}, "notes_on_the_results": {"doubts": ["Br* moves an atom of the slab by 0.8 Å, so it doesn't simply lie on the face as that was cut."]}, "run_times": ["a search for a fragment's poses with the learned potential PET-MAD (62 atoms): 78 s on 16 vCPUs (AMD EPYC).", "a search for a step's saddles with the learned potential PET-MAD (63 atoms): 890 s on 16 vCPUs (AMD EPYC).", "rev-vdW-DF2 search for a saddle and its ends in our DFT code, with the learned potential PET-MAD choosing the steps, 2 runs (63 atoms): 218 to 971 s each on 16 vCPUs (AMD EPYC, Intel Xeon).", "rev-vdW-DF2 relaxation of a slab in our DFT code (60 atoms): 35 s on 16 vCPUs (Intel Xeon).", "rev-vdW-DF2 single point on a slab in our DFT code, with a search for lower electronic states, 3 runs (60 to 63 atoms): 17 to 202 s each on 16 vCPUs (AMD EPYC).", "r²SCAN+rVV10 single point on a slab in our DFT code, with a search for lower electronic states, 2 runs (60 to 63 atoms): 61 to 132 s each on 16 vCPUs (AMD EPYC, Intel Xeon).", "optB88-vdW single point on a slab in our DFT code, with a search for lower electronic states, 2 runs (60 to 63 atoms): 101 to 107 s each on 16 vCPUs (Intel Xeon).", "RPBE single point on a slab in our DFT code, with a search for lower electronic states, 2 runs (60 to 63 atoms): 34 to 68 s each on 16 vCPUs (Intel Xeon).", "searches for saddles and their ends with a learned potential, and not DFT (63 atoms): 24 s on one shared H100.", "rev-vdW-DF2 force constants of an adsorbate by finite differences in our DFT code (63 atoms): 319 s on 16 vCPUs (Intel Xeon)."]}